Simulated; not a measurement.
{"formula": "YCuAgIn", "space_group": "F-43m", "property": "surface energy and work function", "of": {"face": "(1 1 1)", "terminations": ["Ag, with In at 0.98 Å beneath it as cut", "Y, with Cu at 0.98 Å beneath it as cut"]}, "method": {"name": "r²SCAN on a slab", "program": "dft", "known_error": "In our r²SCAN tests, work functions were 0.2 eV too low on average and up to 0.7 (37 faces of 16 crystals), and five elements' mean surface energies within 21% of measurement; compounds' are untested."}, "notes": ["The surface stress is rough: in our test on one face of a metal, it went from 0.8 to 1.9 N/m with the mesh and the thickness.", "The cut breaks 15.0 Cu–Ag (3.39 Å), 15.0 Y–Ag (2.94 Å), 15.0 Y–In (3.39 Å), 5.0 Ag–In (2.94 Å), 5.0 Cu–In (2.94 Å) and 5.0 Y–Cu (2.94 Å) bonds per nm², for the two new faces together.", "The slab's two sides differ, so its energy and stress are their means, and any pair of numbers is in the order of the terminations.", "The slab is bare and stoichiometric. A learned potential (PET-OMat) chose its cut and starting positions, from which r²SCAN relaxed it, with its middle held. A reconstruction may have been missed, and no other thickness was tried."], "caution": "Some of these results are doubtful; see the notes after them.", "values": {"mean_surface_energy_J_per_m2": 1.26, "work_function_eV": [3.94, 2.62], "mean_tensile_surface_stress_averaged_over_directions_N_per_m": 2.8, "outer_atoms_move_out_from_slab_middle_A": [{"Ag": -0.05}, {"Y": -0.09}]}, "structure": {"cell": {"a": 6.789}, "sites": [["Y", "4a", 0, 0, 0], ["Cu", "4c", 0.25, 0.25, 0.25], ["Ag", "4d", 0.75, 0.75, 0.75], ["In", "4b", 0.5, 0.5, 0.5]], "relaxed_in": "r²SCAN", "starting_structure": "a calculated one from the Open Quantum Materials Database", "slab": {"atoms": 16, "thickness_A": 15.7, "surface_cell": {"a": 4.8, "b": 4.8, "gamma": 120.0}}}, "ground_state": {"method": "r²SCAN", "program": "dft", "energy_above_hull_meV_per_atom": 49, "magnetic_order": "none"}, "notes_on_the_results": {"notes": ["Relaxing moves Cu atoms by up to 1.1 Å, so the values are of a face that has rearranged, and may no longer end as it was cut.", "Another cut of this face gives 1.25 J/m², as the mean of its two sides."]}, "run_times": {"this_property": ["The learned potential PET-OMat, first guess at the structure, which DFT may not use (4 atoms): 11 s on 4 vCPUs (AMD EPYC).", "The learned potential PET-OMat, screening and relaxations of candidate slabs, 3 runs (at most 112 atoms): from 24 s (1 face) to 2.2 min (8 faces) on 16 vCPUs, summing to 3.4 min.", "r²SCAN relaxation in a fixed cell, 6 runs (cell with vacuum): from 29 s (16 atoms, 64 k-points, 5 steps) to 2.5 min (32 atoms, 40 k-points, 4 steps) on 16 vCPUs (Intel Xeon), summing to 8.6 min.", "r²SCAN single point, 8 runs: from 30 s (16 atoms, 144 k-points, cell with vacuum) to 4.2 min (40 atoms, 72 k-points, cell with vacuum) on 16 vCPUs, summing to 13 min.", "r²SCAN single point, 4 runs: from 76 s (4 atoms, 2,448 k-points) to 2.4 min (4 atoms, 2,592 k-points) on 4 vCPUs (Intel Xeon), summing to 7.2 min.", "Together these used 7.1 vCPU-hours.", "These runs were for 6 cuts of its faces together."]}}